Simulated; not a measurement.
{"formula": "Na3RhH6", "space_group": "Pnma", "property": "spin–orbit splittings at the band edges", "method": {"name": "r²SCAN with spin–orbit coupling", "program": "dft", "known_error": "In our tests on 11 semiconductors with no atom heavier than tellurium, r²SCAN's split-off energies were typically 5% under the measured ones (in Carrier and Wei, arXiv:cond-mat/0403409), while its gaps are usually too narrow, and its spin splittings have had only one test against measurement (Sakano et al., arXiv:1205.3005)."}, "notes": ["The bands, and so the gap, were made self-consistent with spin–orbit coupling, with no atom moved.", "The crystal has an inversion, which with time reversal keeps every level twofold, so no band's spins are split.", "Coordinates of k are in the reciprocal axes of the conventional cell.", "The remaining notes are on the crystal's structure and ground state.", "The gap in r²SCAN is typically 20 to 30% too narrow, by our tests."], "structure": {"cell": {"a": 9.262, "b": 5.199, "c": 9.531}, "sites": [["Na", "4c", 0.0448, 0.25, 0.1272], ["Na", "4c", 0.2183, 0.25, 0.7505], ["Na", "4c", 0.397, 0.25, 0.0326], ["Rh", "4c", 0.2215, 0.25, 0.3996], ["H", "4c", 0.1263, 0.25, 0.545], ["H", "4c", 0.3118, 0.25, 0.25], ["H", "8d", 0.1093, 0.0308, 0.3372], ["H", "8d", 0.1694, 0.5225, 0.9635]], "relaxed_in": "r²SCAN", "starting_structure": "a calculated one from the Materials Project"}, "values": {"r²SCAN_gap_without_the_coupling_eV": 3.48, "r²SCAN_gap_with_the_coupling_eV": 3.37, "valence_top_at": "near k = (0.5, 0.33, 0)", "conduction_bottom_at": "near k = (0, 0.44, 0)", "valence_spin_splitting_meV": 0, "valence_spin_splitting_coefficient_α_eV_Å": 0, "conduction_spin_splitting_meV": 0, "conduction_spin_splitting_coefficient_α_eV_Å": 0}, "ground_state": {"method": "r²SCAN", "program": "dft", "energy_above_hull_meV_per_atom": 0, "magnetic_order": "none"}, "notes_on_the_results": {"notes": ["Without the coupling, neither edge is a threefold level that lies clear of the other bands, so no split-off energy is given."]}, "run_times": {"this_property": ["r²SCAN+SOC single point with band energies (40 atoms, 24 k-points, with a search for the band edges over many further k-points): 26 s on 16 vCPUs (AMD EPYC)."]}}